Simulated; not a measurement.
{"formula": "SrHPO3·H2O", "space_group": "P2_1/c", "property": "refractive index and optical absorption", "method": {"name": "r²SCAN+rVV10 by independent particles, moved to HSE06's gap, without excitons, local fields, phonons or spin–orbit coupling", "program": "dft", "known_error": "In our tests on 54 crystals with direct gaps over 1.2 eV, it missed the refractive index measured below the gap by 3% on average, while Abbe numbers were about a quarter too high, and absorption near the edge was often only half the measured."}, "notes": ["Local fields would lower the index and the absorption most for light polarised perpendicular to its layers. In our tests on four layered semiconductors, that index less the one within the layers was 0.2 to 0.6 too high, so a large birefringence may be half the real one, and a small one many times too small or of the wrong sign.", "The onsets share the error of HSE06's gap. In our tests on 19 crystals other than halides to which it gave over 6 eV, HSE06 missed the measured gap, mostly an edge of absorption, by 0.65 eV on average, and was usually too narrow.", "The remaining notes are on the crystal's structure and ground state.", "The gap in r²SCAN+rVV10 is typically 20 to 30% too narrow, by our tests."], "structure": {"cell": {"a": 7.387, "b": 7.031, "c": 8.178, "beta": 107.97}, "sites": [["Sr", "4e", 0.1284, 0.1464, 0.3414], ["H", "4e", 0.3052, 0.0476, 0.7242], ["H", "4e", 0.4001, 0.7453, 0.5005], ["H", "4e", 0.4942, 0.1233, 0.7022], ["P", "4e", 0.2302, 0.6599, 0.5069], ["O", "4e", 0.0725, 0.6891, 0.9564], ["O", "4e", 0.1818, -0.0017, 0.8716], ["O", "4e", 0.269, 0.5905, 0.6904], ["O", "4e", 0.3546, 0.1319, 0.6522]], "relaxed_in": "r²SCAN+rVV10", "starting_structure": "a measured one from the Crystallography Open Database"}, "values": {"refractive_index_at_long_wavelengths": 1.59, "electronic_permittivity": 2.54, "refractive_index_at_589_nm": 1.61, "refractive_index_at_589_nm_by_polarisation": {"along b": 1.59, "at 11° from a": 1.61, "at 29° from c": 1.62}, "birefringence_at_long_wavelengths": 0.023, "birefringence_at_589_nm": 0.024, "abbe_number": 73, "onset_of_direct_absorption_at_1_per_μm_eV": 8.0, "onset_above_band_gap_eV": 0.35, "onset_of_direct_absorption_at_10_per_μm_eV": 8.46, "direct_absorption_at_589_nm_per_μm": 0, "efficiency_of_an_ideal_solar_cell_0.5_μm_thick_by_direct_absorption_percent": 0.0}, "ground_state": {"method": "r²SCAN+rVV10", "program": "dft", "energy_above_hull_meV_per_atom": 28, "magnetic_order": "none"}, "notes_on_the_results": {"notes": ["Every transition is moved up by 1.20 eV, which makes the least direct gap 7.68 eV, as in HSE06. The band gap in HSE06 is 7.65 eV, and without phonons nothing is absorbed between the two.", "The transition across r²SCAN+rVV10's least direct gap, at Γ, is weak: its Kane energy 2|p|²/m is 0.01 eV, as a mean over polarisations. The first transition at that point whose mean Kane energy is 1 eV or more lies 0.75 eV higher.", "Direct absorption that is under 1 per μm, but can still matter in a thick piece, begins at the least direct gap of 7.68 eV.", "Some polarisation reaches 1 per μm at 7.96 eV, and at 8.14 eV all of them do, a spread of 0.18 eV. The first polarisation lies along b and the last nearly perpendicular to the bc plane, 90° apart.", "Up to 15 eV, the mean ε₂, smoothed, has a peak of 3.1 at 10.6 eV."]}, "run_times": {"this_property": ["HSE06 single point with band energies (36 atoms, 18 k-points, bands at 6 k-points): 38 s on 16 vCPUs (AMD EPYC).", "r²SCAN+rVV10 single point with independent-particle optics, 2 runs (36 atoms, 40 k-points): 22 s (1 k-point for the optics, 87 empty bands) and 3.9 min (120 empty bands) on 16 vCPUs (AMD EPYC).", "Together these used 78 vCPU-minutes."]}}